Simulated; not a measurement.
{"formula": "V2CSe", "space_group": "P6_3/mmc", "property": "magnetic ordering temperature, exchange couplings and magnons", "method": {"name": "r²SCAN linear response, with a classical Monte Carlo", "program": "The DFT code and UppASD 6.0.2"}, "notes": ["The spins are turned slightly, with all the electrons free to relax, and the energy is mapped on E = −Σ J e·e over pairs of unit vectors, so a positive J favours parallel spins.", "The Curie–Weiss temperature is much rougher than an ordering temperature, and can have the wrong sign where couplings compete.", "A coupling's neighbours are the number of such pairs that an atom of its first site has, on average."], "caution": "Some of these results are doubtful; see the notes after them.", "structure": {"cell": {"a": 3.191, "c": 11.131}, "sites": [["V", "4f", "1/3", "2/3", 0.586], ["C", "2a", 0, 0, 0], ["Se", "2c", "1/3", "2/3", 0.25]], "relaxed_in": "r²SCAN", "starting_structure": "a calculated one from the Alexandria database"}, "values": {"neel_temperature_K": 75, "mean_field_temperature_K": 107, "curie_weiss_temperature_K": -104, "model_keeps_the_order": true, "magnon_bandwidth_meV": 172, "mean_spins_with_what_they_induce_μB": {"V": 0.55}, "chief_couplings": [{"pair": "V–V", "distance_Å": 2.66, "neighbours": 3, "spins": "opposed", "J_meV": -6.98}, {"pair": "V–V", "distance_Å": 3.19, "neighbours": 6, "spins": "parallel", "J_meV": -1.93}, {"pair": "V–V", "distance_Å": 3.65, "neighbours": 1, "spins": "parallel", "J_meV": 6.48}, {"pair": "V–V", "distance_Å": 4.15, "neighbours": 3, "spins": "opposed", "J_meV": -2.58}, {"pair": "V–V", "distance_Å": 4.85, "neighbours": 6, "spins": "parallel", "J_meV": 0.6}, {"pair": "V–V", "distance_Å": 6.62, "neighbours": 6, "spins": "parallel", "J_meV": 1.11}, {"pair": "V–V", "distance_Å": 6.91, "neighbours": 6, "spins": "opposed", "J_meV": -1.01}]}, "ground_state": {"method": "r²SCAN", "program": "dft", "energy_above_hull_meV_per_atom": 186, "magnetic_order": "antiferromagnetic", "kind_of_order_is_decided_in_this_method": false}, "notes_on_the_results": {"notes": ["The state that began with all its spins parallel has lost its moments, and lies 3.1 meV per spin above this order in r²SCAN, which is far less than parallel spins do in the model. So its spins don't follow the model, and none of these values can be relied on.", "In this calculation it is a metal.", "All of one atom's couplings add up to: V +27.7 meV. In such a sum each counts as positive where it favours this order. The model fades them out between 12 and 24 Å, and each sum is of the faded ones, though the chief couplings are given whole. In the model, parallel spins lie 27 meV per spin above this order, with the structure held.", "In the model this order is stable against every small turn, so no spiral, canting or other order lies lower.", "Moments this small change their size as they turn, which the model leaves out, so the temperatures may be wrong by a factor of two or more. Couplings that oppose this order cancel 59% of those that favour it. The Monte Carlo's figure is sensitive to errors in that share.", "The magnons are from linear spin-wave theory without anisotropy, and long waves travel at 39 km/s in the fastest direction. The long waves' speed in the slowest direction couldn't be settled. But the long waves depend too much on distant couplings for that to be given as a value. The higher magnons would be broadened by the electrons' spin flips. The model holds these small moments at a fixed size, so its magnons may be far off.", "The response is on a k-mesh of 1,280 points, with a smearing of 0.1 eV.", "A metal's distant couplings converge slowly. In our test on 142 metals of up to 16 atoms, by the force theorem, a k-mesh 1.5 times as fine, with the couplings faded out by 36 Å, changed the mean-field temperature by a median 1%. It changed those stiffnesses and magnon speeds that we would give as values by a median 3%, and one in ten by over 14%, and it reversed the order's stability against small turns in 9 of the metals.", "The remaining notes are on the crystal's structure and ground state.", "The magnetic order is undecided, since the lowest states are too close to rank with confidence. DFT often gives a metal weak moments that the real one lacks, so this one's may not be real."]}, "run_times": {"this_property": ["r²SCAN single point (8 atoms, 243 k-points, spin-polarised, light settings): 10 s on 4 vCPUs (Intel Xeon).", "r²SCAN single point with exchange couplings (8 atoms, 1,280 k-points, spin-polarised): 15 min on 8 vCPUs (Intel Xeon).", "UppASD, classical Heisenberg Monte Carlo temperature scan with the model's ground state and spin waves (4 spins and 4,666 couplings per cell, supercells of some thousands of spins): 13 min on 4 vCPUs (AMD EPYC).", "Together these used 2.9 vCPU-hours."]}}